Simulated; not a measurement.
{"formula": "Hf3Ir2In3", "space_group": "P-62m", "property": "electric field gradients and quadrupole couplings", "method": {"name": "r²SCAN", "program": "dft", "known_error": "These runs use's own PAW data, which differ from the ground state's."}, "notes": ["The gradients are for atoms at rest. Vzz is the tensor's principal value of largest size. A coupling is the size of eQVzz/h, for the isotope's tabulated quadrupole moment Q (Stone, IAEA, INDC(NDS)-0833, 2021).", "Spin–orbit coupling is left out, which can move the gradients at and beside Hf, Ir and In. In our tests it moved some heavy elements' by next to nothing, and Bi's in Bi₂Se₃ by over half."], "caution": "Some of these results are doubtful; see the notes after them.", "values": {"sites": {"Hf": {"Vzz_1e21_V_per_m2": 29.4, "asymmetry": 0.28, "isotope": "177Hf", "quadrupole_coupling_size_MHz": 2397, "highest_NQR_line_MHz": 509}, "Ir": {"Vzz_1e21_V_per_m2": 21.3, "asymmetry": 0.0, "Vzz_axis": "along c", "isotope": "191Ir", "quadrupole_coupling_size_MHz": 420, "highest_NQR_line_MHz": 210}, "In": {"Vzz_1e21_V_per_m2": -8.5, "asymmetry": 0.24, "isotope": "115In", "quadrupole_coupling_size_MHz": 159, "highest_NQR_line_MHz": 26.3}}}, "structure": {"cell": {"a": 7.505, "c": 3.231}, "sites": [["Hf", "3f", 0.421, 0, 0], ["Ir", "2d", "1/3", "2/3", 0.5], ["In", "3g", 0.769, 0, 0.5]], "relaxed_in": "r²SCAN", "starting_structure": "a calculated one from the Open Quantum Materials Database"}, "ground_state": {"method": "r²SCAN", "program": "dft", "energy_above_hull_meV_per_atom": 0, "magnetic_order": "none"}, "notes_on_the_results": {"notes": ["By Löwdin's projections in the DFT code, Ir's d orbitals hold 7.99 electrons, and dxy + dx²−y² − (dxz + dyz)/2 − dz² is +0.07, with z along the axis of Vzz. These counts move charge from anions to cations, so they compare only between sites with like neighbours, and to about 0.03 electron. A positive imbalance makes Vzz more positive, but uneven p orbitals, which aren't counted, often outweigh it.", "The gradient at Ir is less sure than the known error says.", "At Hf and In, a coarser mesh of k-points may change the gradient by up to a quarter, or by 0.04 × 10²¹ V/m² where it is small."]}, "run_times": {"this_property": ["r²SCAN single point with electric field gradients (8 atoms, 3,025 k-points): 98 s on 4 vCPUs (Intel Xeon).", "r²SCAN single point with electric field gradients on a coarser k-mesh as a check (8 atoms, 1,620 k-points): 85 s on 4 vCPUs (Intel Xeon).", "r²SCAN single point (8 atoms, 735 k-points): 35 s on 4 vCPUs (AMD EPYC).", "Together these used 15 vCPU-minutes."]}}